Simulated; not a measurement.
{"material": "amorphous Si₆₂B₃₂Sr₆ oxide", "family": "silicate glasses and oxynitrides", "design": {"base": "Si", "second": "B", "second_percent": 32, "third": "Sr", "third_percent": 6, "fourth": null, "fourth_percent": 0, "nitrogen": 0}, "nominal_atomic_percent": {"B": 11.51, "O": 64.03, "Si": 22.3, "Sr": 2.16}, "method": "One cell of this glass, which learned potentials quenched from the melt and DFT then relaxed. One cell's values scatter about the glass's. Springs kept the hot anions from pairing. So fast a quench leaves more disorder than a real glass has, and the composition may really crystallise or unmix. VASP then calculated the cells in r²SCAN+rVV10 at one k-point, without spin. A cell counts as relaxed if no force is over 0.15 eV/Å. A learned potential proposes how the ions follow a strain or a field, and directions in which it slides are pinned. That can leave one cell's modulus a fifth too high. The moduli are Voigt's averages, an upper bound. Neighbours are counted within 1.32 times the cation's usual distance to its three nearest anions, and their means are over the cations. The mean bond length averages each kind of bond's median. The formation energy is from the elements' crystals and molecules, whose runs had their own cutoff and k-meshes, with no correction. The electrons' responses are plain r²SCAN's. The spectrum is of independent electrons on a finer mesh, with the empty bands raised by HSE06's shift. Tauc's line is fitted where α is 30,000 to 200,000 per cm, and no gap is given where it ends well below the cells' lowest transitions. The index is at 633 nm, from ε∞ in a finite field, with that spectrum's dispersion.", "check_against_measurements": {"summary": "Against measurements on dense films and bulk glasses of oxides and oxynitrides, this method's mean error, and its root-mean-square error in a change, were: density 1% low and 5% (45 cases); Young's modulus 18% low and 21% (29 cases); index 1% high and 3% (34 cases); dielectric constant κ 3% low and 37% (76 cases); Tauc gap 13% low and 23% (31 cases, and 1 with no value). Over amorphous materials of all sorts, they were 1% high and 2% for 50 bond lengths, and 1% high and 13% for 53 coordination numbers. No formation energy or thermal conductivity was compared.", "properties": {"density": {"bar": "met", "least_change_taken_as_resolved": "12%"}, "Young's modulus": {"bar": "missed, with an error in a change of 21% (23% among films), against a bar of 11% and 64% for predicting no change", "least_change_taken_as_resolved": "26%"}, "refractive index": {"bar": "missed, with an error in a change of 4.1% among films, against a bar of 3.5% and 19% for predicting no change", "least_change_taken_as_resolved": "7%"}, "dielectric constant κ": {"bar": "missed, with an error in a change of 37% (45% among films), against a bar of 15% and 90% for predicting no change", "least_change_taken_as_resolved": "57%"}, "Tauc gap": {"bar": "missed, with an error in a change of 23%, against a bar of 9% and 39% for predicting no change", "least_change_taken_as_resolved": "26%"}, "mean bond length": {"bar": "missed, with an error in a change of 2.7% among films, against a bar of 2% and 22% for predicting no change", "least_change_taken_as_resolved": "4%"}, "mean coordination number": {"bar": "missed, with an error in a change of 13% (15% among films), against a bar of 10% and 69% for predicting no change", "least_change_taken_as_resolved": "17%"}}}, "atoms_in_the_cell": {"B": 12, "O": 66, "Si": 23, "Sr": 2}, "density_g_per_cm3": 2.416, "youngs_modulus_gpa": 58.617, "mean_coordination": 3.865, "mean_bond_length_angstrom": 1.646, "formation_energy_ev_per_atom": -2.839, "static_dielectric_constant": 4.78, "refractive_index": 1.511, "tauc_gap_ev": 7.426, "bulk_modulus_gpa": 35.438, "shear_modulus_gpa": 23.939, "electronic_dielectric_constant": 2.257, "hse06_gap_between_levels_at_gamma_ev": 5.746, "failures": [], "structure_from_the_learned_potential": {"cubic_cell_side_angstrom": 11.166, "positions_angstrom": {"B": [[3.28, 9.539, 5.79], [8.122, 6.095, 1.74], [11.13, 0.619, 5.283], [1.532, 1.305, 10.901], [6.803, 7.654, 6.157], [2.508, 6.162, 6.803], [6.26, 3.893, 11.15], [4.209, 4.634, 7.308], [8.015, 1.99, 10.801], [1.937, 1.756, 4.255], [1.626, 8.833, 7.66], [8.091, 1.662, 2.189]], "O": [[0.1, 4.08, 2.442], [8.521, 7.381, 1.576], [5.079, 4.888, 8.333], [9.081, 5.14, 1.503], [9.145, 2.347, 9.903], [4.512, 7.164, 9.761], [7.875, 11.165, 5.189], [5.556, 3.543, 1.076], [10.39, 2.004, 5.201], [1.613, 2.009, 2.948], [7.408, 6.484, 5.684], [1.483, 0.098, 0.418], [6.651, 7.884, 7.515], [2.181, 9.364, 6.522], [7.971, 9.82, 0.875], [3.444, 4.92, 10.499], [4.597, 4.023, 6.187], [3.463, 6.801, 6.084], [1.34, 0.778, 4.916], [11.05, 6.719, 2.499], [10.724, 5.376, 8.606], [8.426, 2.096, 0.968], [0.988, 2.472, 0.443], [8.353, 1.218, 7.548], [10.423, 10.797, 4.491], [1.237, 6.608, 6.789], [10.284, 0.093, 9.016], [3.703, 8.722, 4.681], [3.092, 9.214, 10.796], [8.808, 4.135, 6.23], [1.213, 8.847, 1.485], [2.926, 2.493, 4.876], [2.646, 4.072, 1.676], [5.522, 10.418, 3.429], [4.94, 6.682, 3.848], [10.404, 2.663, 7.83], [4.417, 6.205, 1.4], [5.004, 3.615, 3.644], [4.598, 1.405, 2.248], [11.14, 0.243, 6.67], [4.306, 10.458, 5.893], [8.427, 9.336, 3.382], [6.112, 5.19, 10.596], [6.562, 10.527, 7.362], [5.585, 10.71, 0.69], [6.195, 8.207, 2.129], [7.076, 3.12, 10.428], [2.974, 5.114, 4.383], [0.197, 4.353, 6.223], [4.579, 9.38, 8.525], [2.28, 7.255, 3.347], [7.031, 2.203, 2.887], [6.816, 9.412, 9.777], [9.846, 6.532, 6.382], [9.374, 5.402, 4.012], [1.973, 1.517, 9.691], [0.332, 9.079, 7.994], [2.871, 5.036, 7.539], [3.344, 10.266, 1.99], [6.33, 8.591, 5.259], [6.889, 5.728, 2.204], [1.883, 6.423, 0.841], [2.359, 8.091, 8.556], [7.459, 0.723, 10.392], [9.076, 9.841, 7.177], [8.81, 0.687, 2.771]], "Si": [[4.778, 10.975, 2.066], [9.56, 1.479, 8.618], [6.175, 9.286, 8.299], [8.807, 5.653, 5.502], [3.617, 8.498, 9.469], [7.765, 8.738, 2.039], [10.259, 5.313, 2.629], [5.602, 6.71, 2.388], [7.984, 10.994, 6.781], [1.306, 7.347, 2.071], [3.831, 3.801, 4.733], [2.249, 9.925, 0.838], [10.238, 3.166, 6.256], [11.071, 5.736, 7.096], [5.564, 2.687, 2.463], [3.405, 6.746, 4.41], [10.556, 10.341, 7.669], [6.957, 10.5, 10.989], [5.164, 9.595, 4.756], [8.922, 10.798, 3.973], [3.119, 5.388, 0.895], [4.764, 5.59, 9.782], [1.307, 3.14, 1.889]], "Sr": [[8.422, 4.559, 8.911], [1.302, 3.696, 9.282]]}}, "structure_relaxed_by_dft": {"cubic_cell_side_angstrom": 11.131, "positions_angstrom": {"B": [[3.253, 9.527, 5.759], [8.1, 6.056, 1.719], [11.131, 0.58, 5.27], [1.432, 1.274, 10.881], [6.753, 7.63, 6.139], [2.513, 6.157, 6.787], [6.254, 3.905, 11.126], [4.226, 4.661, 7.291], [8.027, 2.009, 10.762], [1.97, 1.73, 4.262], [1.608, 8.772, 7.626], [8.104, 1.657, 2.175]], "O": [[0.097, 4.039, 2.472], [8.498, 7.341, 1.525], [5.092, 4.959, 8.308], [9.06, 5.096, 1.481], [9.146, 2.364, 9.849], [4.499, 7.191, 9.785], [7.857, 11.127, 5.15], [5.523, 3.541, 1.066], [10.397, 1.977, 5.164], [1.651, 1.993, 2.955], [7.356, 6.454, 5.685], [1.411, 0.11, 0.503], [6.575, 7.872, 7.494], [2.174, 9.322, 6.505], [7.959, 9.799, 0.858], [3.45, 4.906, 10.466], [4.621, 4.028, 6.185], [3.484, 6.798, 6.085], [1.381, 0.725, 4.905], [10.996, 6.677, 2.522], [10.723, 5.349, 8.568], [8.464, 2.096, 0.96], [0.99, 2.49, 0.445], [8.341, 1.219, 7.503], [10.417, 10.718, 4.481], [1.237, 6.601, 6.732], [10.218, 0.061, 8.991], [3.691, 8.693, 4.649], [3.011, 9.216, 10.767], [8.785, 4.099, 6.21], [1.162, 8.818, 1.517], [2.935, 2.485, 4.901], [2.648, 4.067, 1.697], [5.517, 10.392, 3.398], [4.942, 6.655, 3.848], [10.417, 2.636, 7.78], [4.394, 6.198, 1.399], [5.003, 3.607, 3.64], [4.568, 1.409, 2.233], [11.112, 0.218, 6.663], [4.282, 10.45, 5.847], [8.418, 9.285, 3.359], [6.114, 5.214, 10.583], [6.517, 10.516, 7.324], [5.566, 10.682, 0.672], [6.184, 8.178, 2.1], [7.088, 3.145, 10.412], [2.97, 5.106, 4.403], [0.203, 4.349, 6.166], [4.531, 9.401, 8.527], [2.272, 7.224, 3.342], [7.016, 2.181, 2.847], [6.801, 9.398, 9.731], [9.797, 6.509, 6.357], [9.306, 5.366, 3.995], [1.784, 1.411, 9.63], [0.308, 9.005, 7.952], [2.872, 5.03, 7.524], [3.327, 10.222, 1.991], [6.308, 8.575, 5.232], [6.872, 5.697, 2.204], [1.857, 6.403, 0.841], [2.35, 8.036, 8.526], [7.446, 0.747, 10.358], [9.022, 9.792, 7.141], [8.82, 0.682, 2.763]], "Si": [[4.756, 10.947, 2.046], [9.553, 1.474, 8.575], [6.121, 9.282, 8.269], [8.751, 5.621, 5.489], [3.574, 8.497, 9.459], [7.757, 8.703, 2.007], [10.215, 5.267, 2.634], [5.587, 6.685, 2.383], [7.946, 10.965, 6.745], [1.278, 7.313, 2.085], [3.841, 3.796, 4.74], [2.19, 9.9, 0.874], [10.223, 3.146, 6.214], [11.043, 5.725, 7.054], [5.545, 2.682, 2.449], [3.406, 6.745, 4.41], [10.504, 10.276, 7.648], [6.942, 10.486, 10.942], [5.146, 9.574, 4.723], [8.919, 10.742, 3.95], [3.1, 5.376, 0.893], [4.764, 5.618, 9.773], [1.314, 3.124, 1.903]], "Sr": [[8.41, 4.601, 8.907], [1.322, 3.629, 9.183]]}}, "run_times": ["melt and quench on the learned potential PET-MAD-S 1.6 (with VASP's single points, to correct its pressure), 6 runs (103 to 105 atoms): 6,170 to 10,568 s each on 4 vCPUs (AMD EPYC).", "r²SCAN+rVV10 relaxation in VASP, 6 runs (103 to 105 atoms): 474 to 2,387 s each on 16 vCPUs (AMD EPYC, Intel Xeon).", "r²SCAN response to a field in VASP, 4 runs (103 atoms): 1,513 to 2,210 s each on 16 vCPUs (AMD EPYC).", "r²SCAN response to a field in VASP (again, by damped steps, as the Born charges had missed their sum rule), 2 runs (103 atoms): 937 to 1,773 s each on 16 vCPUs (AMD EPYC, Intel Xeon).", "r²SCAN+rVV10 force constants in VASP, 4 runs (103 atoms): 693 to 1,012 s each on 16 vCPUs (AMD EPYC).", "r²SCAN+rVV10 elastic constants in VASP, 6 runs (103 to 105 atoms): 956 to 1,735 s each on 16 vCPUs (AMD EPYC, Intel Xeon).", "HSE06 levels in VASP, 4 runs (103 atoms): 143 to 251 s each on 16 vCPUs (AMD EPYC, Intel Xeon).", "r²SCAN optical spectrum in VASP, 4 runs (103 atoms): 597 to 1,198 s each on 16 vCPUs (AMD EPYC, Intel Xeon)."]}